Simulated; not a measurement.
{"formula": "HgIn2Te4", "space_group": "I-4", "property": "the band gap in LAK, TASK, mTASK or HLE17, semilocal stand-ins for a hybrid", "method": {"name": "a meta-GGA made for gaps, starting from the crystal as relaxed in r²SCAN+rVV10", "program": "VASP 6.6.1", "settings": {"functional": "TASK"}, "run_in": "TASK", "in_general": "Each meta-GGA is self-consistent on the ground state's structure and magnetic order, without spin–orbit coupling. In our tests against measured gaps, mean errors for s–p semiconductors and wide-gap insulators were: TASK +0.1 and −0.5 eV, mTASK +0.4 and +0.5, LAK −0.2 and −2.4, HLE17 −0.3 and −1.7, and r²SCAN −0.6 and −2.5. All were low for oxides with empty d shells, and TASK averaged −0.7 in oxides and fluorides. VASP gives the levels, and our own scripts find the band edges. Any check in GPAW calls Libxc through a wrapper of our own for LAK and HLE17, and makes some of its PAW files afresh.", "caveats": ["Two orderings of Hg and In have been reported. This is the one in I-4, and the one in I-42m is calculated apart."]}, "values": {"band_gap_in_TASK_in_eV": 1.47, "excess_of_the_least_direct_gap_over_the_band_gap_in_TASK_in_eV": 0}, "structure": {"cell": {"a": 6.284, "c": 12.457}, "sites": [["Hg", "2a", 0, 0, 0], ["In", "2b", 0, 0, 0.5], ["In", "2c", 0, 0.5, 0.25], ["Te", "8g", 0.2221, 0.2732, 0.6383]], "relaxed_in": "r²SCAN+rVV10", "starting_structure": "a measured one from the Crystallography Open Database"}, "notes_on_the_results": {"notes": ["Band gap in TASK, by VASP, on the structure that r²SCAN+rVV10 gave: 1.47 eV, direct, at Γ.", "Band gap in r²SCAN+rVV10 itself, by our DFT code in the ground state: 0.96 eV, direct, at Γ."]}, "run_times": {"this_calculation": ["VASP, TASK ground state and band-edge search (7 atoms, 75 k-points): 2.6 min on 16 vCPUs (AMD EPYC)."]}}